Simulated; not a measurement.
{"formula": "CuMgTi(PO4)3", "space_group": "R3c", "property": "band gap", "method": {"name": "HSE06, without phonons or spin–orbit coupling", "program": "dft", "known_error": "In our tests on nine magnetic oxides of copper, HSE06's gap was always wider than the measured one, by 1.4 eV on average."}, "notes": ["Coordinates of k are in the reciprocal axes of the conventional cell.", "The remaining notes are on the crystal's structure and ground state.", "r²SCAN can choose the wrong magnetic order, or give one to a crystal that really has none."], "structure": {"cell": {"a": 8.506, "c": 20.33}, "sites": [["Cu", "6a", 0, 0, 0.0016], ["Mg", "6a", 0, 0, 0.1414], ["Ti", "6a", 0, 0, 0.2873], ["P", "18b", -0.0014, 0.2933, 0.3953], ["O", "18b", 0.003, 0.2004, 0.4578], ["O", "18b", 0.0175, 0.1816, 0.0687], ["O", "18b", 0.148, 0.4754, 0.0004], ["O", "18b", 0.1693, 0.4829, 0.3854]], "relaxed_in": "r²SCAN", "starting_structure": "a calculated one from the Materials Project"}, "values": {"band_gap_eV": 2.31, "gap_type": "indirect", "valence_top_at": "Γ", "conduction_bottom_at": "zone-boundary point k = (0, 0.5, 1)", "least_direct_gap_eV": 2.42, "least_direct_gap_at": "Γ"}, "ground_state": {"method": "r²SCAN", "program": "dft", "energy_above_hull_meV_per_atom": 53, "band_gap_eV": 1.07, "magnetic_order": "antiferromagnetic"}, "run_times": {"this_property": ["HSE06 single point with band energies (36 atoms, 16 k-points, bands at 3 k-points, spin-polarised): 2.3 min on 16 vCPUs (AMD EPYC)."]}}